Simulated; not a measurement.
{"property": "binding of a point defect to a dislocation", "host": "GaSb", "host_structure": "zinc-blende", "dislocation": "30° Shockley partial", "burgers_vector": "1/6⟨112⟩, 2.50 Å long", "line": "⟨110⟩", "glide_plane": "{111}", "core": "Ga core", "form": "glide set, with its core atoms paired along the line", "defect": "interstitial O", "series": ["Interstitials at the 30° Shockley partial (Ga core) in GaSb, by defect", "Interstitial O at the dislocations of GaSb, by dislocation"], "definition": "The defect's energy in the perfect crystal less that at its best place found at the core, each over the same cell without it, so that a positive value means attraction. The defect is defined by the atoms added and removed, and may take any shape. The main value has the Fermi level at the middle of each method's own gap, and on each side the charge that HSE06 makes stable there, among those found. The cores' own bands keep their filling.", "cell": "A periodic cell of 576 atoms, 17.3 Å long along the line, has two straight dislocations of opposite sign, joined by a ribbon of intrinsic stacking fault. Each lies 21 Å from the nearest other, and the cell was strained to cancel its mean stress, except along the line. The two cores are chemically unlike, and can carry opposite charges, which shifts each one's electrostatic potential. One dislocation takes the defect.", "method": "Plane-wave PAW DFT in our DFT code, at 0 K, with no vibrations or spin–orbit coupling. Every run has a cutoff of 330 eV (the middle of its fade, and below the program's default for many elements), with our DFT code's larger frozen core for Sb, and Gaussian smearing of 0.01 eV. r²SCAN relaxed the structures, at its own lattice. The values in HSE06 and a dielectric-dependent r²SCAN hybrid (6.4% exact exchange, which is 1/ε∞ in r²SCAN) are single points on those. Each supercell's energy follows our DFT code's search for lower electronic states, magnetic ones included. The reference is a perfect supercell of 576 atoms with the same length along the line. Forces are under 0.02 eV/Å, at the k-point (¼, ¼, ¼). Charged cells have Kumagai and Oba's correction, with r²SCAN's static permittivity (a mean of 16.8), and the two cells are aligned by the potential at the atoms farthest from the cores. A charge counts only where our own test finds its carriers bound to the defect, and not spread through the cell or along a core. A carrier that only a hybrid's own relaxation would trap is missed.", "search": "At the core the learned potential PET-MAD made 96 relaxations, from unlike hollows and other places and from random leaps. At each charge of the main search another learned potential relaxed 76 starts. In 72 more in all, the interstitial had changed places with a near atom. DFT relaxed 8 structures: the lowest of those, and at other charges its own lowest. The perfect crystal was searched likewise, with 5 in DFT.", "known_errors": "This kind of calculation missed its small check against measurements. In Si, r²SCAN binds neutral O 44% and neutral B 90% more strongly than measured, and neutral Au 53% more weakly, though measurements average over sites. A weaker check of sites, mostly against images of nitride alloys, passed with 9 of 10: in eight cases in GaN, AlN and diamond (four from one experiment) r²SCAN puts the solute on the observed side of the core, as its size alone would, and in GaN it picks the dislocation that gathers more Al, but not the one that gathers more Mg. Binding energies in other hosts, and the charge levels, are unchecked. In 15 repeats, a cell with 1.8 times the atoms changed r²SCAN's binding by 0.025 eV (3%) on average, and by up to 0.08 eV (20%) for a charged dopant in GaAs. In 5, a longer line changed it by 0.016 eV (1%) on average. In 29 random cases, two searches from different seeds, one twice as wide and neither with exchanges of atoms, gave main values within 0.05 eV in 25. For a vacancy and an interstitial in SiC they differed by 0.6 and 0.7 eV (19 and 66%). In 6 cases the energy at some charge differed by over 0.1 eV, so the other charges and the levels are less sure. On 67 bindings in 14 semiconductors, r²SCAN in VASP differed by 0.024 eV (2%) on average, and at most by 0.18 eV (43%), for Cu in InP. That leaves out five in which VASP ended in another spin state, and those in which it gave no value. In 58 tests of r²SCAN, PBEsol and RPBE on small cells, these settings gave forces within 0.5% of those at 600 eV with the default cores.", "doubts": ["Some of these results are doubtful; see the notes after them."], "charge": {"at_the_core": 0, "in_the_perfect_crystal": 0}, "binding_energy_eV": {"r²SCAN": 1.06, "HSE06": 1.06, "dielectric-dependent r²SCAN hybrid": 1.09}, "agreement": "All find attraction. They span 0.03 eV, or 3% of their mean size.", "by_charge": {"+2": {"r²SCAN at the core": "2 Ga + 1 Sb at 1.88–2.18 Å, 0.0 μB, but not stable while the clean core is neutral, so the core itself may hold these carriers", "r²SCAN in the perfect crystal": "not calculated"}, "+1": {"r²SCAN at the core": "leaves holes in a band", "r²SCAN in the perfect crystal": "not calculated"}, "0": {"r²SCAN at the core": "2 Ga at 1.79 Å, 0.0 μB", "r²SCAN in the perfect crystal": "1 Ga + 1 Sb at 1.81–1.93 Å, 0.0 μB", "binding_eV": {"r²SCAN": 1.06, "HSE06": 1.06}}, "−2": {"r²SCAN at the core": "not calculated", "r²SCAN in the perfect crystal": "3 Ga at 1.96 Å, 0.0 μB, and metastable, as freeing carriers to a band gains 0.57 eV"}}, "charge_levels": {"about": "Transitions between the charges that count, in eV above the perfect crystal's valence edge, so with no shallow, hydrogen-like ones. HSE06 has only the charges that r²SCAN makes stable in or near its gap, at the core or in the crystal. The core's are given only within the window in which the clean core stays neutral, as judged by the clean array's bands and by opening a bond to trap two carriers.", "r²SCAN": {"crystal's_gap": 0.42, "in_the_perfect_crystal": "none found", "window": [0.09, 0.36], "at_the_core": "none found", "binding_eV_with_the_Fermi_level_at_the_window's_ends": [1.06, 1.06]}, "HSE06": {"crystal's_gap": 0.78, "in_the_perfect_crystal": "none found", "window": [0.1, 0.69], "at_the_core": "none found", "binding_eV_with_the_Fermi_level_at_the_window's_ends": [1.06, 1.06]}}, "by_place": {"about": "r²SCAN's binding at each unlike place that it relaxed, with the charge 0 there and in the perfect crystal.", "columns": ["x from the core's middle (Å)", "y", "the clean site's volume (% over the crystal's)", "nearest atoms", "binding (eV)"], "rows": [[0.0, 0.2, 1.8, "2 Ga at 1.79 Å", 1.06], [-0.8, -3.0, 3.2, "1 Ga + 1 Sb at 1.83–1.94 Å", 0.58], [-0.8, -3.0, 4.9, "1 Ga + 1 Sb at 1.82–1.94 Å", 0.57]]}, "structures_in_r²SCAN": {"about": "Of the main states. Atoms are given in Å from the guest, with z along the line, and at the core y normal to {111}. The crystal's nearest neighbours are 2.66 Å apart. An interstitial's clean site is the six nearest atoms of the clean cell. A Löwdin charge depends on its basis, and suits only a comparison of the two places.", "clean_core": {"period_ang": 8.67, "in_8.67_ang_of_line": {"rings_of_3_4_5_or_7_atoms": {"5": 3}, "atoms_without_their_four_usual_neighbours": {"Ga bonded to 1 Ga and 3 Sb": 2}}, "shortest_and_longest_bonds_ang": {"Ga–Sb": [2.61, 2.76], "Ga–Ga": [2.51, 2.51]}, "least_and_greatest_bond_angle_deg": [87, 130]}, "at_the_core": {"ang_from_the_core's_middle": 0.2, "side": "level with its middle", "clean_site's_Voronoi_volume_percent_over_the_crystal's": 1.8, "electron's_potential_energy_at_the_clean_site_over_the_far_atoms'_eV": 0.32, "nearest_atoms": "2 Ga at 1.79 Å", "host_atoms_that_moved_over_0.3_bonds": 0, "Lowdin_charge_e": -0.78, "moment_added_to_the_cell_muB": 0.0, "atoms": ["O 0.00 0.00 0.00", "Ga 0.14 0.38 1.75", "Ga 0.00 0.38 -1.75", "Sb -2.33 -0.76 -1.90", "Sb 2.47 -0.77 1.84", "Sb -2.14 -0.70 2.59", "Ga -3.42 0.11 0.36", "Sb 2.25 -0.72 -2.62", "Ga 3.56 0.12 -0.41", "Sb 0.07 2.97 -2.15", "Sb 0.09 2.97 2.20", "Ga -1.15 3.82 0.05", "Ga -1.92 -3.35 -1.42", "Ga 2.03 -3.37 1.33", "Sb -0.55 -4.14 0.84", "Sb -3.58 2.79 0.23", "Sb 3.74 2.80 -0.20"]}, "in_the_perfect_crystal": {"nearest_atoms": "1 Ga + 1 Sb at 1.81–1.93 Å", "host_atoms_that_moved_over_0.3_bonds": 0, "Lowdin_charge_e": -0.79, "moment_added_to_the_cell_muB": 0.0, "relaxation_volume_from_the_cell's_pressure_ang3": 14.4, "atoms": ["O 0.00 0.00 0.00", "Ga -0.87 -0.02 -1.58", "Sb 0.79 -1.21 1.28", "Sb -0.79 2.60 -1.47", "Ga -0.69 -0.23 3.22", "Ga 3.21 -0.23 0.97", "Sb -3.27 -1.09 -1.36", "Sb 0.55 -1.09 -3.52", "Sb -0.69 2.42 2.98", "Ga -1.95 3.32 0.80", "Ga 0.54 -3.81 0.84", "Sb 3.02 2.42 0.84", "Ga 1.76 3.32 -1.33", "Sb -3.19 -1.09 3.02", "Ga -4.44 -0.19 0.84", "Ga 3.05 -0.19 -3.46", "Sb 4.31 -1.09 -1.29"]}}, "notes_on_the_results": {"doubts": ["Our DFT code warned of gap_may_close in HSE06 and the dielectric-dependent r²SCAN hybrid."]}, "run_times": ["r²SCAN relaxation of the host alone in the dipole's cell, with a search for lower electronic states, in our DFT code (576 atoms): 65 s on one H100.", "a search of a defect's sites and shapes, with the learned potential PET-MAD, 2 runs (576 atoms): 301 to 363 s each on 16 vCPUs (Intel Xeon).", "r²SCAN relaxation of the defect in the dipole's cell, with a search for lower electronic states, in our DFT code, 8 runs (577 atoms): 65 to 176 s each on one H100.", "relaxations with a learned potential, and not DFT, 10 runs (577 atoms): 8 to 18 s each on one shared H100.", "r²SCAN relaxation of the host after the guest has left, in the dipole's cell, with a search for lower electronic states, in our DFT code (576 atoms): 70 s on one H100.", "HSE06 single point of the defect in the dipole's cell, with a search for lower electronic states, in our DFT code, 2 runs (577 atoms): 159 to 163 s each on one H100.", "HSE06 single point of the host alone in the dipole's cell, with a search for lower electronic states, in our DFT code (576 atoms): 136 s on one H100.", "r²SCAN relaxation of carriers that the clean core traps, in the dipole's cell, with a search for lower electronic states, in our DFT code, 2 runs (576 atoms): 66 to 72 s each on one H100.", "HSE06 single point of carriers that the clean core traps, in the dipole's cell, with a search for lower electronic states, in our DFT code (576 atoms): 133 s on one H100.", "dielectric-dependent r²SCAN hybrid single point of the defect in the dipole's cell, with a search for lower electronic states, in our DFT code (577 atoms): 181 s on one H100.", "dielectric-dependent r²SCAN hybrid single point of the host alone in the dipole's cell, with a search for lower electronic states, in our DFT code (576 atoms): 178 s on one H100.", "r²SCAN relaxation of the host alone in the perfect supercell, with a search for lower electronic states, in our DFT code (576 atoms): 57 s on one H100.", "r²SCAN relaxation of the defect in the perfect supercell, with a search for lower electronic states, in our DFT code, 5 runs (577 atoms): 60 to 82 s each on one H100.", "HSE06 single point of the defect in the perfect supercell, with a search for lower electronic states, in our DFT code, 2 runs (577 atoms): 162 to 163 s each on one H100.", "HSE06 single point of the host alone in the perfect supercell, with a search for lower electronic states, in our DFT code (576 atoms): 136 s on one H100.", "dielectric-dependent r²SCAN hybrid single point of the defect in the perfect supercell, with a search for lower electronic states, in our DFT code (577 atoms): 182 s on one H100.", "dielectric-dependent r²SCAN hybrid single point of the host alone in the perfect supercell, with a search for lower electronic states, in our DFT code (576 atoms): 161 s on one H100."]}